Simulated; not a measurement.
{"formula": "CaBi2RhO6", "space_group": "P2_1/c", "property": "magnetic ground state among collinear orders", "method": {"name": "r²SCAN", "program": "dft", "known_error": "On oxides and halides that come out as metals without a U in our tests, it told rightly whether a magnet has a net moment or is an antiferromagnet in 25 of 44, and gave moments to 32 of 38 that have no magnetic order. Its competing phases and elements may have used one too. Put on one zero, their energies agreed within 0.13 meV per atom in nine of ten, but about one magnetic run in fifty ended in another state."}, "notes": ["The moments are spins alone, and a site's is that within a sphere whose radius is about 0.4 of its atom's shortest bond. That holds only a third to three quarters of a 4d or 5d ion's spin.", "A label such as O1 counts that element's sites, in the structure's order.", "The values with spin–orbit coupling rest on a further run, with no atom moved and the spins started along c. All the others leave it out.", "Without a U, r²SCAN can turn an insulating oxide or halide with moments into a metal.", "The magnetic orders were compared without spin–orbit coupling, which is strong on Rh, and can change which is lowest.", "r²SCAN can give a metal moments that are too large, or that the real one lacks, and can choose the wrong order."], "caution": "Some of these results are doubtful; see the notes after them.", "structure": {"cell": {"a": 5.494, "b": 6.149, "c": 9.741, "beta": 123.62}, "sites": [["Ca", "2a", 0, 0, 0], ["Bi", "4e", 0.2284, 0.0632, 0.7204], ["Rh", "2d", 0.5, 0, 0.5], ["O", "4e", 0.159, 0.07, 0.2719], ["O", "4e", 0.1992, 0.6607, 0.0207], ["O", "4e", 0.3921, 0.2444, 0.0805]], "relaxed_in": "r²SCAN", "starting_structure": "a calculated one from the Alexandria database"}, "values": {"magnetic_order": "ferromagnetic", "kind_of_order_is_decided_in_this_method": true, "net_moment_μB_per_formula_unit": 1.0, "magnetisation_T": 0.085, "site_moments_μB": {"Rh": 0.44, "O1": 0.05, "O3": 0.14}, "spin_polarisation_at_fermi_level_percent": -96, "whole_band_gap_of_the_insulating_spin_eV": 1.81, "with_spin_orbit": {"sizes_of_spin_moments_μB": {"Rh": 0.42}, "net_spin_moment_μB_per_formula_unit": 0.96}, "without_it_on_the_same_k_points": {"sizes_of_spin_moments_μB": {"Rh": 0.44}, "net_spin_moment_μB_per_formula_unit": 1.0}, "list_of_orders": [{"order": "parallel spins", "energy_meV_per_magnetic_atom": 0}, {"order": "spins opposed in half of the Rh–Rh pairs at 5.49 Å, none at 5.76 Å and none at 6.15 Å", "energy_meV_per_magnetic_atom": 8.1}, {"order": "spins opposed in none of the Rh–Rh pairs at 5.49 Å, half at 5.76 Å and none at 6.15 Å", "energy_meV_per_magnetic_atom": 14.1}, {"order": "spins opposed in all of the Rh–Rh pairs at 5.49 Å, none at 5.76 Å and none at 6.15 Å", "energy_meV_per_magnetic_atom": 14.9}]}, "ground_state": {"method": "r²SCAN", "program": "dft", "energy_above_hull_meV_per_atom": 40}, "notes_on_the_results": {"notes": ["By their coarse meshes of k-points, the list's energies can be several meV off.", "The polarisation is averaged over about 0.1 eV, and is negative since it favours the minority spin.", "This is the lowest state found from ten collinear starts. The list's distances and energies, per Rh, are from rougher runs with fewer k-points, on the structure relaxed from parallel spins. With the two compared states relaxed and with the full k-points, the best other state of short period lies 12.7 meV per Rh higher. An order that turns over less often, as with two layers up and two down, lies closer to parallel spins, at +8.0 meV per Rh with the full k-points, but isn't counted as the best other state. The list leaves out further states, from +20 up.", "It is a half-metal, with its gap in the majority spin."]}}